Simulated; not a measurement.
{"formula": "Ca3PdN", "space_group": "Pm-3m", "property": "optical response and colour of a metal", "method": {"name": "r²SCAN", "program": "dft", "known_error": "In our tests on 21 metals, its reflectance near 633 nm missed the measured one by 4 percentage points in the median, but by 19 to 28 in copper, TiN and AuAl₂, and in an earlier test by 38 in VN."}, "notes": ["The spectrum is that of independent particles, without local fields or spin–orbit coupling. The free electrons' damping isn't calculated, but taken as 0.1 eV. The transitions between bands are smeared by 0.1 eV, and their lifetimes, which would smooth peaks and dips, are left out.", "A reflectance is a flat surface's at normal incidence, and the colour is that of its mirror reflection in daylight. They and ε are means over polarisations. The film is free-standing and has that mean ε, and the sunlight is AM1.5G. The sphere is far smaller than the wavelength, and a value for a range is a mean over photon energy.", "The lowest plasmon is taken as the first energy at which ε₁ rises through zero with an ε₂ under 2, or under 5 if that zero is sharp. The strongest peak of energy loss can lie far higher."], "values": {"unscreened_plasma_energy_of_free_electrons_eV": 3.72, "lowest_plasmon_eV": 1.28, "interband_onset_eV": null, "width_of_clear_window_above_plasmon_eV": 0.0, "reflectance_percent": {"450 nm": 37, "550 nm": 39, "633 nm": 37, "650 nm": 35}, "permittivity_at_633_nm": {"ε1": 9.7, "ε2": 10}, "interband_ε2": {"0.5 eV": 6.5, "0.75 eV": 3.3, "1 eV": 2.0, "1.25 eV": 1.5, "1.5 eV": 2.1, "2 eV": 11, "3 eV": 12, "5 eV": 1.9}, "colour_CIELAB": {"L*": 68, "a*": -1, "b*": 1, "C*": 1}, "sunlight_absorbed_by_an_opaque_piece_percent": 58, "daylight_through_a_10_nm_film_percent": 38, "absorption_of_a_small_sphere_in_water_um2_per_um3": {"400 to 700 nm": 17, "700 to 1350 nm": 16}, "mean_interband_ε2_from_800_to_2500_nm": 2.6}, "structure": {"cell": {"a": 4.776}, "sites": [["Ca", "3c", 0, 0.5, 0.5], ["Pd", "1a", 0, 0, 0], ["N", "1b", 0.5, 0.5, 0.5]], "relaxed_in": "r²SCAN", "starting_structure": "a calculated one, made by putting other elements into a structure from the Materials Project or the Crystallography Open Database and relaxing it with the learned potential PET-OMat"}, "ground_state": {"method": "r²SCAN", "program": "dft", "energy_above_hull_meV_per_atom": 58, "magnetic_order": "none"}, "notes_on_the_results": {"notes": ["With the transitions between bands, the lowest plasmon lies at 1.28 eV, where the mean ε₁ rises through zero and ε₂, with the free electrons' part, is 2.2. With such a loss a zero counts only if its width is under a fifth of its energy, and this one's width is 0.21 eV, which depends on the assumed damping.", "Up to 8 eV, the mean ε₂ of the transitions between bands has local peaks of 11 at 2.2 eV, 3.2 at 5.8 eV and 3.9 at 7.6 eV. It is already over 1 at 0.3 eV, the lowest energy that is looked at, so no onset is given. It is over 1 at the plasmon, so no clear window, in which it would stay under 1, opens there.", "Between 0.5 and 5 eV, a small sphere of it in water absorbs with its most prominent peak at 4.12 eV, where its cross-section for each volume is 128 μm² per μm³ and ε is −2.2 + 2.9i. The sphere's plasmon needs ε₁ near −3.5 and a small ε₂."]}, "run_times": {"this_property": ["r²SCAN single point with independent-particle optics (5 atoms, 9×9×9 k-mesh, 80 bands, k·p interpolation between the k-points): 30 s on 4 vCPUs (AMD EPYC)."]}}